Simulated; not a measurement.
{"formula": "AgInSe2", "space_group": "R-3m", "property": "electron–phonon coupling and superconductivity", "method": {"name": "An attempt at harmonic phonons and their coupling to the electrons by linear response in r²SCAN, without spin–orbit coupling, and then at the isotropic Eliashberg equations, with an assumed μ* of 0.13, the conventional value (arXiv:cond-mat/9604124), which we take at the phonons' root mean square energy", "program": "dft"}, "notes": ["The DFT code relaxed the crystal again in r²SCAN, where its volume is the same. Linear response gave its harmonic phonons and their coupling to the electrons, on a mesh that stands for a supercell 11 Å wide. The electrons' smearing of 0.4 eV, with which the phonons were calculated, can hide a weak charge-density wave. For the sums over the Fermi surface, the phonons and their coupling were interpolated onto a much denser mesh.", "The remaining notes are on the crystal's structure and ground state.", "A real form can lie above another if it is made at high pressure or temperature. DFT can also misrank two forms, as r²SCAN puts rutile above anatase, and hcp Co above bcc.", "r²SCAN puts Cu's and Ag's filled d levels too high, so such a compound's gap is typically 0.6 to 1.1 eV too narrow, and can close."], "caution": "Some of these results are doubtful; see the notes after them.", "structure": {"cell": {"a": 3.964, "c": 19.891}, "sites": [["Ag", "3a", 0, 0, 0], ["In", "3b", 0, 0, 0.5], ["Se", "6c", 0, 0, 0.2464]], "relaxed_in": "r²SCAN", "starting_structure": "a calculated one from the Materials Project"}, "values": {"electron_phonon_coupling_lambda": null, "superconducting_temperature_K": null}, "ground_state": {"method": "r²SCAN", "program": "dft", "energy_above_hull_meV_per_atom": 66, "magnetic_order": "none"}, "notes_on_the_results": {"notes": ["No value is given. It is a semimetal or a poor metal, with a plasma energy of 1.1 eV in r²SCAN, whose few carriers depend too much on the functional and the mesh.", "The run's numbers follow all the same. They may be far off.", "Coupling: λ = 0.51, with 0.17 states per eV per atom at r²SCAN's Fermi level. The phonons that couple have a logarithmic mean of 6.6 meV and a root mean square of 8.7 meV, so λ⟨ω²⟩ = 39 meV². That product goes inversely as the mass of the atoms that move, so it weighs light atoms most, and compares the strength of scattering only between crystals of like masses. The highest phonon is 23.8 meV.", "Phonons under 6.8 meV give half of λ. By wavevector, the 8% of the zone that couples most strongly gives half. The three lowest of the 12 branches give 54%. By the atoms that move, Ag gives 0.12, In gives 0.09 and Se gives 0.30.", "Transition: the isotropic Eliashberg equations give 0.52 K with an assumed repulsion of μ* = 0.13 at the phonons' root mean square energy, 0.89 K with 0.10 and 0.27 K with 0.16. McMillan's formula gives 0.62 K, and Allen and Dynes's 0.63 K.", "The anisotropic equations, which let the gap vary over the Fermi surface as it can in a clean crystal, and follow the density of states away from the Fermi level, give 1.2 K. At a quarter of that temperature, the middle 90% of the states at the Fermi level have gaps of 0.08 to 0.26 meV, a spread of 126% of their mean.", "The coupling makes the electrons 1 + λ = 1.51 times as heavy, and with that their heat capacity over the temperature is γ = 2.47 mJ/(mol K²) per formula unit. The bands alone give a plasma energy of E = 1.1 eV and a Fermi speed of v = 0.25 × 10⁶ m/s, in the mean over directions. Without defects, the London penetration depth is then ħc√(1 + λ)/E = 216 nm. Mitrović's fit gives a superconducting gap of Δ = 0.0792 meV for the isotropic transition, and so a coherence length of ħv/(πΔ(1 + λ)) = 438 nm.", "With an eighth of the points on the mesh for the Fermi surface, λ comes out 5% lower, and the transition within 0.1 K. That is usually mostly the coarser mesh's own error, and no error bar. The density of states on the mesh for the Fermi surface is 4% below the converged one, so λ is probably about as much too low. The figure that is given for the states at the Fermi level is the converged one, and not the mesh's. The phonons' own mesh wasn't refined. At q = (0, 0, 1.5) and q = (0.5, 0, 0.5) in the reciprocal axes of the cell that is given, where a distortion would double the primitive cell, the phonons are merely interpolated, so an instability there could be missed.", "The remaining notes are on the crystal's structure and ground state.", "The crystal lies 66 meV per atom above another structure of this formula, a measured one (COD 1509409) in space group I-42d."], "on_the_method": {"known_error": "In our tests on 39 superconductors it gave 0.3 to 5.5 times the measured transition temperature, and typically 1.3 times, on 20 its λ was typically 1.5 times the value inferred from experiment, and a few metals that hardly superconduct, or don't, got transitions of up to 12 K. Those runs had passed the checks that this one failed."}}, "run_times": {"this_property": ["r²SCAN single point, 3 runs (4 atoms): from 5 s (108 k-points) to 7 s (512 k-points) on 4 vCPUs (AMD EPYC), summing to 18 s.", "r²SCAN relaxation (4 atoms, 242 k-points, 4 steps): 9 s on 4 vCPUs (AMD EPYC).", "r²SCAN relaxation (4 atoms, 2,704 k-points, 4 steps): 11 s on 16 vCPUs (AMD EPYC).", "r²SCAN DFPT electron–phonon coupling with its ground state, Boltzmann resistivity and Eliashberg equations (4 atoms, 432 k-points, 16-point q-mesh, 8,192-point fine k- and q-mesh): 24 min on 16 vCPUs (AMD EPYC).", "Together these used 6.5 vCPU-hours."]}}